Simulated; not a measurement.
{"formula": "Nb2Co12P7", "space_group": "P-6", "property": "magnetocrystalline anisotropy and orbital moments", "method": {"name": "r²SCAN with spin–orbit coupling, in the projected form, by second variation, summed by tetrahedra, without the spins' canting", "program": "dft", "known_error": "On 20 ferromagnetic metals in our tests, given their measured structures and orders, it had the measured easy direction for 16 and the anisotropy constant within a factor of two for 10, but another order can reverse its sign. r²SCAN has no unique form for spins that can tilt. On 60 random magnets with small cells, in the DFT code but with smearing, older PAW data and coarser k-meshes, the spin–orbit part in its multicollinear form, which we trust less, differed from the projected form's by a median of 21%, and had the other sign for 6."}, "notes": ["The anisotropy field is 2K/M, the magnetic hardness is √(K/μ₀M²), and the bound on the energy product is for a coercivity as large as that field.", "The anisotropy is for 0 K, and includes the dipolar energy. We haven't tested the orbital moments against measurements.", "An element's sites are numbered as they come in the structure.", "The remaining notes are on the crystal's structure and ground state.", "r²SCAN can give a metal moments that are too large, or that the real one lacks, and can choose the wrong order."], "structure": {"cell": {"a": 8.804, "c": 3.498}, "sites": [["Nb", "1a", 0, 0, 0], ["Nb", "1d", "1/3", "2/3", 0.5], ["Co", "3j", 0.1013, 0.3981, 0], ["Co", "3j", 0.3895, 0.2132, 0], ["Co", "3k", 0.0541, 0.7721, 0.5], ["Co", "3k", 0.5366, 0.1047, 0.5], ["P", "1e", "2/3", "1/3", 0], ["P", "3j", 0.081, 0.6296, 0], ["P", "3k", 0.2561, 0.0437, 0.5]], "relaxed_in": "r²SCAN", "starting_structure": "a calculated one from the Materials Project"}, "values": {"anisotropy_constant_MJ_per_m3": 0.3, "anisotropy_energy_meV_per_magnetic_atom": 0.036, "easy_axis": "c", "direction_is_clear_of_the_k_point_error": true, "anisotropy_field_T": 1.5, "magnetic_hardness_parameter": 1.26, "bound_on_the_energy_product_kJ_per_m3": 47, "spin_magnetisation_T": 0.49, "orbital_moments_μB": {"spins along c": {"Nb2": -0.002, "Co1": 0.011, "Co2": 0.002, "Co3": 0.014, "Co4": 0.047, "P1": -0.003}, "spins along a": {"Nb2": -0.003, "Co1": 0.021, "Co2": 0.007, "Co3": 0.019, "Co4": 0.042, "P1": -0.001}}}, "ground_state": {"method": "r²SCAN", "program": "dft", "energy_above_hull_meV_per_atom": 0, "magnetic_order": "ferromagnetic"}, "notes_on_the_results": {"notes": ["Spin–orbit coupling is added to the collinear state by second variation. In r²SCAN the spin moments within atomic spheres are Nb1 0.40, Nb2 0.34, Co1 0.76, Co2 0.51, Co3 0.73, Co4 1.27 μB. The magnetic atoms are taken to be those of Co1, Co2, Co3 and Co4.", "The easy axis is c. Spins at right angles to it, along a, cost 0.0364 meV per magnetic atom more, so K = 0.298 MJ/m³, to within about 0.041 from the k-points and how they are summed.", "In meV per magnetic atom, the energy along a less that along c is made of +0.0279 from spin–orbit coupling in second variation with smearing, +0.0082 from removing the smearing and +0.0003 from the dipolar fields between the atoms (without a sample's shape). Half the change in each element's spin–orbit energy is Nb +0.0028, Co +0.0263, P −0.0005. That splits what two elements cause together equally between them, and would add up to the first part if second order were exact.", "Orbital moments are means over a site's atoms, projected on orthogonalised (Löwdin) atomic orbitals, in second variation, and positive where parallel to the atom's spin.", "The dipolar part is summed over the spin density of the run without spin–orbit coupling. It leaves out each atom's field on itself, taking an atom to be all the points that lie nearest to it.", "In its projected form, r²SCAN sees the spin density only along the direction that is being tested, so a tilt of the spins away from that direction has no exchange field. Symmetry lets the spins cant when they lie along some of these directions. The projected form leaves out the energy of that canting, which can exceed the whole anisotropy, and reverse its sign.", "The finest k-mesh has 2,200 points. The directions' energies are summed on it by tetrahedra, which have no smearing but converge more slowly with the k-mesh. The density, the spin and orbital moments and the elements' shares have a Gaussian smearing of 0.1 eV. The PAW data and the cutoff, of 561 eV, are the defaults of the DFT code."]}, "run_times": {"this_property": ["r²SCAN single point (21 atoms, 275 k-points, spin-polarised): 50 s on 8 vCPUs (Intel Xeon).", "NumPy and SciPy, dipolar sum over the spin density: 11 s on 8 vCPUs (Intel Xeon).", "r²SCAN single point with force-theorem magnetic anisotropy, continued from the converged state (21 atoms, 275 k-points, 2,200-point k-mesh for the non-self-consistent bands, spin-polarised): 10 min on 8 vCPUs (Intel Xeon).", "Together these used 88 vCPU-minutes."]}}